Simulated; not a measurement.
{"formula": "Rb3SnCl6", "space_group": "P2_1/c", "property": "electric field gradients and quadrupole couplings", "method": {"name": "r²SCAN+rVV10", "program": "dft", "known_error": "In our tests on 74 crystals, none a known magnet or with a U, 83 quadrupole couplings lay typically 10% from the measured ones, but small ones can be far off, and in four salts with nearly degenerate d orbitals Fe's Mössbauer splittings were mostly 1.6 to 3 times too large."}, "notes": ["The gradients are for atoms at rest. Vzz is the tensor's principal value of largest size. A coupling is the size of eQVzz/h, for the isotope's tabulated quadrupole moment Q (Stone, IAEA, INDC(NDS)-0833, 2021). A site's number counts its element's sites in the structure's order.", "Spin–orbit coupling is left out, which can move the gradients at and beside Sn. In our tests it moved some heavy elements' by next to nothing, and Bi's in Bi₂Se₃ by over half.", "The gradients are those of the magnetic state, whose order, uneven filling of the orbitals or slight distortion can give a site a gradient or an asymmetry that the structure's symmetry forbids. Where it makes a site's atoms differ, the largest is given. An NQR line leaves out the hyperfine field of that order, which would split it.", "The remaining notes are on the crystal's structure and ground state.", "r²SCAN+rVV10 can choose the wrong magnetic order, or give one to a crystal that really has none."], "caution": "Some of these results are doubtful; see the notes after them.", "structure": {"cell": {"a": 7.432, "b": 8.155, "c": 12.942, "beta": 123.47}, "sites": [["Rb", "2a", 0, 0, 0], ["Rb", "4e", 0.2153, 0.083, 0.7487], ["Sn", "2d", 0.5, 0, 0.5], ["Cl", "4e", 0.1596, 0.1663, 0.45], ["Cl", "4e", 0.277, 0.725, 0.4328], ["Cl", "4e", 0.3966, 0.047, 0.2744]], "relaxed_in": "r²SCAN+rVV10", "starting_structure": "a calculated one from the Alexandria database"}, "values": {"sites": {"Rb1": {"Vzz_1e21_V_per_m2": 1.77, "asymmetry": 0.45, "isotope": "87Rb", "quadrupole_coupling_size_MHz": 5.7, "highest_NQR_line_MHz": 2.94}, "Rb2": {"Vzz_1e21_V_per_m2": -2.2, "asymmetry": 0.86, "isotope": "87Rb", "quadrupole_coupling_size_MHz": 7.11, "highest_NQR_line_MHz": 3.97}, "Sn": {"Vzz_1e21_V_per_m2": 1.36, "asymmetry": 0.66}, "Cl1": {"Vzz_1e21_V_per_m2": 11.1, "asymmetry": 0.08, "Vzz_axis": "towards a neighbouring Sn", "isotope": "35Cl", "quadrupole_coupling_size_MHz": 22.0, "highest_NQR_line_MHz": 11.0}, "Cl2": {"Vzz_1e21_V_per_m2": 11.5, "asymmetry": 0.14, "Vzz_axis": "towards a neighbouring Sn", "isotope": "35Cl", "quadrupole_coupling_size_MHz": 22.6, "highest_NQR_line_MHz": 11.3}, "Cl3": {"Vzz_1e21_V_per_m2": 11.5, "asymmetry": 0.11, "Vzz_axis": "towards a neighbouring Sn", "isotope": "35Cl", "quadrupole_coupling_size_MHz": 22.7, "highest_NQR_line_MHz": 11.4}}}, "ground_state": {"method": "r²SCAN+rVV10", "program": "dft", "energy_above_hull_meV_per_atom": 88, "magnetic_order": "antiferromagnetic"}, "notes_on_the_results": {"notes": ["By Löwdin's projections, Cl1's p orbital along the axis of Vzz holds 1.71 electrons, and the two across it 1.94 each on average; Cl2's p orbital along the axis of Vzz holds 1.72 electrons, and the two across it 1.95 each on average; Cl3's p orbital along the axis of Vzz holds 1.71 electrons, and the two across it 1.94 each on average. These counts move charge from anions to cations, so they compare only between sites with like neighbours, and to about 0.03 electron. In our tests such counts followed large changes of a gradient, but not always those of about 10%.", "Where the asymmetry is near 1, Vzz's sign and axis say little.", "The remaining notes are on the crystal's structure and ground state.", "In r²SCAN+rVV10, a gap as narrow as this crystal's is often half the real one, or less.", "By the formula's charges, its Sn has a partly filled s shell, so in the real crystal those ions may split into two valences, and have no moments. In our tests the lowest forms of BaBiO₃, SrBiO₃ and BiO₂ had two Bi sites and no moments."]}, "run_times": {"this_property": ["r²SCAN+rVV10 single point with electric field gradients (40 atoms, 32 k-points, spin-polarised): 2.5 min on 16 vCPUs (Intel Xeon).", "r²SCAN+rVV10 single point (40 atoms, 32 k-points, spin-polarised): 4.5 min on 16 vCPUs (Intel Xeon).", "Together these used 1.9 vCPU-hours."]}}